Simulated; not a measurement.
{"formula": "C", "space_group": "Immm", "property": "one free layer's structure and bands, and the energy to peel it off the crystal", "method": {"name": "r²SCAN+rVV10, with HSE06 for the gap that is marked so", "program": "dft", "known_error": "In our tests its exfoliation energies lay within the wide scatter of measurements for three crystals and 35% under the one measurement for a fourth, the gaps of 11 monolayers were on average a fifth narrower than tunnelling spectra give on a substrate (which itself narrows them), and the ionisation energies of three dichalcogenides were within 0.15 eV of the usual values on a substrate, so that with the narrow gaps their affinities came out 0.4 to 0.6 eV too large, while wide-gap BN's ionisation energy was 1.5 eV too small. Those tests were all without HSE06."}, "notes": ["X lies along the layer's a, and Y along its b.", "The layer's values leave out spin–orbit coupling.", "The shortest contact between the crystal's layers is C–C.", "The layer was relaxed with about 14 Å of vacuum between its images, keeping its symmetry, and wasn't tested for distortions or unstable vibrations. Its cell is converged to about 0.3% by its stress, with any steps made between relaxations in fixed cells.", "The space group and the ground state are the bulk crystal's, as are the sizes of the errors in the later notes, though their warnings about the method hold for the layer too.", "The remaining notes are on the crystal's structure and ground state.", "The measured crystal that matches it was made under high pressure, and may be only metastable at normal pressure.", "A real form can lie above another if it is made at high pressure or temperature. DFT can also misrank two forms, as r²SCAN puts rutile above anatase, and hcp Co above bcc."], "caution": "Some of these results are doubtful; see the notes after them.", "structure": {"free_layer": {"layer_group_in_its_standard_setting": "pmmm", "cell": {"a": 8.977, "b": 9.079, "gamma": 90.0}, "columns": ["element", "x", "y", "height_Å"], "atoms": [["C", 0.0773, 0.5, -3.432], ["C", 0.9227, 0.5, -3.432], ["C", 0.1583, 0.3714, -2.993], ["C", 0.1583, 0.6286, -2.993], ["C", 0.8417, 0.3714, -2.993], ["C", 0.8417, 0.6286, -2.993], ["C", 0.0806, 0.2467, -2.568], ["C", 0.0806, 0.7533, -2.568], ["C", 0.9194, 0.2467, -2.568], ["C", 0.9194, 0.7533, -2.568], ["C", 0.2876, 0.419, -2.274], ["C", 0.2876, 0.581, -2.274], ["C", 0.7124, 0.419, -2.274], ["C", 0.7124, 0.581, -2.274], ["C", 0.1302, 0.1646, -1.444], ["C", 0.1302, 0.8354, -1.444], ["C", 0.8698, 0.1646, -1.444], ["C", 0.8698, 0.8354, -1.444], ["C", 0.3341, 0.3404, -1.169], ["C", 0.3341, 0.6596, -1.169], ["C", 0.6659, 0.3404, -1.169], ["C", 0.6659, 0.6596, -1.169], ["C", 0.0, 0.0872, -0.795], ["C", 0.0, 0.9129, -0.795], ["C", 0.2522, 0.2147, -0.735], ["C", 0.2522, 0.7853, -0.735], ["C", 0.7478, 0.2147, -0.735], ["C", 0.7478, 0.7853, -0.735], ["C", 0.4118, 0.4121, 0.0], ["C", 0.4118, 0.5879, 0.0], ["C", 0.5882, 0.4121, 0.0], ["C", 0.5882, 0.5879, 0.0], ["C", 0.2522, 0.2147, 0.735], ["C", 0.2522, 0.7853, 0.735], ["C", 0.7478, 0.2147, 0.735], ["C", 0.7478, 0.7853, 0.735], ["C", 0.0, 0.0872, 0.795], ["C", 0.0, 0.9129, 0.795], ["C", 0.3341, 0.3404, 1.169], ["C", 0.3341, 0.6596, 1.169], ["C", 0.6659, 0.3404, 1.169], ["C", 0.6659, 0.6596, 1.169], ["C", 0.1302, 0.1646, 1.444], ["C", 0.1302, 0.8354, 1.444], ["C", 0.8698, 0.1646, 1.444], ["C", 0.8698, 0.8354, 1.444], ["C", 0.2876, 0.419, 2.274], ["C", 0.2876, 0.581, 2.274], ["C", 0.7124, 0.419, 2.274], ["C", 0.7124, 0.581, 2.274], ["C", 0.0806, 0.2467, 2.568], ["C", 0.0806, 0.7533, 2.568], ["C", 0.9194, 0.2467, 2.568], ["C", 0.9194, 0.7533, 2.568], ["C", 0.1583, 0.3714, 2.993], ["C", 0.1583, 0.6286, 2.993], ["C", 0.8417, 0.3714, 2.993], ["C", 0.8417, 0.6286, 2.993], ["C", 0.0773, 0.5, 3.432], ["C", 0.9227, 0.5, 3.432]], "relaxed_in": "r²SCAN+rVV10"}, "bulk_crystal": {"cell": {"a": 9.003, "b": 9.104, "c": 15.003}, "sites": [["C", "8l", 0, 0.0871, 0.053], ["C", "8m", 0.4229, 0, 0.2719], ["C", "8n", 0.4119, 0.412, 0], ["C", "16o", 0.0802, 0.2477, 0.1704], ["C", "16o", 0.1302, 0.1648, 0.0961], ["C", "16o", 0.1574, 0.3723, 0.1985], ["C", "16o", 0.166, 0.1597, 0.4222], ["C", "16o", 0.2133, 0.0807, 0.3491], ["C", "16o", 0.2477, 0.2855, 0.451]], "relaxed_in": "r²SCAN+rVV10", "starting_structure": "a measured one from the Crystallography Open Database"}}, "values": {"exfoliation_energy_meV_per_Å2": 15.1, "exfoliation_energy_meV_per_atom": 21, "layer_band_gap_eV": 1.07, "layer_gap_is_direct": false, "layer_least_direct_gap_eV": 1.24, "layer_valence_top_at": "Γ", "layer_conduction_bottom_at": "X", "layer_band_gap_hse06_eV": 1.53, "layer_ionisation_energy_eV": 5.46, "layer_electron_affinity_eV": 4.39, "layer_magnetic_order": "none", "layer_thickness_between_outermost_nuclei_Å": 6.86, "layer_strain_when_freed_percent": -0.3, "layer_spacing_in_the_crystal_Å": 7.5, "shortest_contact_between_layers_Å": 3.18}, "ground_state": {"method": "r²SCAN+rVV10", "program": "dft", "energy_above_hull_meV_per_atom": 426, "magnetic_order": "none"}, "notes_on_the_results": {"notes": ["Where the edges lie is less sure than the gap, since other valleys may come close.", "In HSE06, by the DFT code, at the same positions and without spin–orbit coupling, the layer's gap is 1.53 eV, indirect by 0.14 eV. The crystal's gap in HSE06 is 1.36 eV.", "The remaining notes are on the crystal's structure and ground state.", "Another structure of this formula, a measured one (COD 1200018) in space group R-3m, lies 426 meV per atom below the crystal.", "At its size, the gap in r²SCAN+rVV10 is typically 20 to 40% too narrow, by our tests, and can be under half the real one."]}, "run_times": {"this_property": ["r²SCAN+rVV10 single point, 5 runs (60 atoms): from 19 s (9 k-points, cell with vacuum) to 39 s (80 k-points) on 16 vCPUs, summing to 2.5 min.", "r²SCAN+rVV10 relaxation in a fixed cell, 4 runs (60 atoms, 16 k-points, cell with vacuum): from 24 s (6 steps) to 30 s (5 steps) on 16 vCPUs (AMD EPYC), summing to 1.7 min.", "r²SCAN+rVV10 single point with band energies, 2 runs (60 atoms, 9 k-points, cell with vacuum): 25 s (bands at 16 k-points) and 32 s (bands at 27 k-points) on 16 vCPUs (AMD EPYC).", "HSE06 single point with band energies (60 atoms, 4 k-points, bands at 4 k-points, cell with vacuum): 58 s on 32 vCPUs (AMD EPYC).", "HSE06 single point with band energies (60 atoms, 3×3×3 k-mesh, bands at 3 k-points): 92 s on 32 vCPUs (Intel Xeon).", "Together these used 2.7 vCPU-hours."]}}